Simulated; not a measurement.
{"formula": "Ga2AlTe3", "space_group": "C2/m", "property": "Seebeck coefficient against doping and temperature", "of": {"carriers": "electrons"}, "method": {"name": "Boltzmann equation at a constant relaxation time, on r²SCAN's bands with spin–orbit coupling and without rVV10", "program": "The DFT code and BoltzTraP2 26.3.1", "known_error": "In our only tests with gaps over 1 eV in r²SCAN, on three oxides and TiCoSb, whose gaps reach 2.2 eV, it fell short of all 14 measured coefficients, typically by a third. Our checks add no k-points between the lines that a note describes, so a value can occasionally be off by several times what they show, above all where many bands cross near an edge, as in a supercell."}, "notes": ["Each mass is that of one parabolic band with as many electrons and the same conductivity or Seebeck coefficient.", "The values without an axis are for grains of all orientations side by side. In so low a symmetry the axes are the conductivity's principal ones, which are found anew at each doping and temperature.", "While one sign of carrier conducts, the coefficient depends on how the relaxation time changes with energy, and not on its length. The second set of values has scattering in proportion to the density of states, which in doped crystals missed measurements by more, nearly always falling short, and sometimes had the wrong sign.", "Doping only moves the Fermi level in the static crystal's bands, which is crude at 10²¹ per cm³. Phonon drag and polarons are left out, and whether the crystal can be so doped or so heated isn't calculated.", "The remaining notes are on the crystal's structure and ground state.", "The gap in r²SCAN+rVV10 is typically 20 to 30% too narrow, by our tests."], "caution": "Some of these results are doubtful; see the notes after them.", "structure": {"cell": {"a": 17.788, "b": 4.083, "c": 10.621, "beta": 106.38}, "sites": [["Ga", "4i", 0.0637, 0, 0.081], ["Ga", "4i", 0.2614, 0, 0.6909], ["Al", "4i", 0.3658, 0, 0.5793], ["Te", "4i", 0.0401, 0, 0.3223], ["Te", "4i", 0.3384, 0, 0.3226], ["Te", "4i", 0.345, 0, 0.9446]], "relaxed_in": "r²SCAN+rVV10", "starting_structure": "a calculated one from the Open Quantum Materials Database"}, "values": {"net_doping_per_cm3": [1e+18, 1e+19, 1e+20, 1e+21], "seebeck_coefficient_microvolt_per_K": {"300 K": [-536, -339, -160, -50], "600 K": [-637, -439, -248, -101], "900 K": [-700, -502, -308, -141]}, "seebeck_coefficient_with_scattering_by_density_of_states_microvolt_per_K": {"300 K": [-474, -279, -110, -13], "600 K": [-572, -375, -186, -43], "900 K": [-629, -432, -238, -77]}, "seebeck_coefficient_by_axis_microvolt_per_K": {"best conducting": {"300 K": [-538, -342, -163, -52], "600 K": [-642, -445, -254, -104], "900 K": [-706, -508, -314, -144]}, "second": {"300 K": [-536, -340, -160, -44], "600 K": [-631, -433, -241, -90], "900 K": [-688, -490, -295, -125]}, "third": {"300 K": [-528, -332, -152, -56], "600 K": [-636, -438, -250, -120], "900 K": [-714, -517, -324, -167]}}, "conductivity_over_relaxation_time_1e18_per_ohm_m_s": {"300 K": [0.053, 0.52, 4.9, 37], "600 K": [0.045, 0.45, 4.3, 36], "900 K": [0.04, 0.4, 3.9, 34]}, "conductivity_over_relaxation_time_by_axis_1e18_per_ohm_m_s": {"best conducting": {"300 K": [0.067, 0.66, 6.2, 51], "600 K": [0.059, 0.58, 5.7, 49], "900 K": [0.053, 0.53, 5.2, 47]}, "second": {"300 K": [0.066, 0.65, 6.1, 43], "600 K": [0.055, 0.55, 5.3, 40], "900 K": [0.046, 0.46, 4.5, 37]}, "third": {"300 K": [0.026, 0.26, 2.3, 17], "600 K": [0.021, 0.21, 2.0, 17], "900 K": [0.019, 0.19, 1.9, 18]}}, "undoped_seebeck_coefficient_microvolt_per_K": {"900 K": -118}, "undoped_seebeck_coefficient_with_scattering_by_density_of_states_microvolt_per_K": {"900 K": 217}, "undoped_seebeck_coefficient_by_axis_microvolt_per_K": {"best conducting": {"900 K": -304}, "second": {"900 K": 500}, "third": {"900 K": -748}}, "undoped_conductivity_over_relaxation_time_1e18_per_ohm_m_s": {"900 K": 0.00077}, "undoped_conductivity_over_relaxation_time_by_axis_1e18_per_ohm_m_s": {"best conducting": {"900 K": 0.00089}, "second": {"900 K": 0.00085}, "third": {"900 K": 0.00057}}, "undoped_carriers_of_each_sign_per_cm3": {"900 K": 1e+16}, "fermi_level_above_the_conduction_band_bottom_eV": {"300 K": [-0.09, -0.03, 0.04, 0.21], "600 K": [-0.25, -0.13, 0.0, 0.19], "900 K": [-0.44, -0.26, -0.07, 0.17]}, "conductivity_mass_in_electron_masses": {"300 K": [0.53, 0.54, 0.57, 0.76], "600 K": [0.63, 0.63, 0.65, 0.79], "900 K": [0.71, 0.71, 0.73, 0.83]}, "seebeck_mass_in_electron_masses": {"300 K": [1.4, 1.4, 1.4, 1.7], "600 K": [1.5, 1.5, 1.6, 1.8], "900 K": [1.7, 1.7, 1.7, 1.9]}, "highest_power_factor_over_relaxation_time_1e10_W_per_m_K2_s": {"300 K": 13, "600 K": 37, "900 K": 67}, "doping_at_that_power_factor_per_cm3": {"300 K": 1e+20, "600 K": 1e+21, "900 K": 1e+21}, "seebeck_coefficient_at_that_power_factor_microvolt_per_K": {"300 K": -137, "600 K": -101, "900 K": -141}, "gap_of_these_bands_eV": 1.54}, "ground_state": {"method": "r²SCAN+rVV10", "program": "dft", "energy_above_hull_meV_per_atom": 0, "magnetic_order": "none"}, "notes_on_the_results": {"notes": ["The bands have a gap of 1.54 eV, against a gap of 1.58 eV without spin–orbit coupling.", "Within 0.3 eV of their bottom, the conduction bands have minima at a point near k = (0.99, 0.47, −0.5) (2 valleys), at a point near k = (0.62, 0, 0.25) (2 valleys), at a point near k = (0.01, 0.32, −0.5) (2 valleys, 0.15 eV higher), at a point near k = (0.81, 0, −0.56) (2 valleys, 0.21 eV higher) and further off at other points. Here k is in the reciprocal axes of the conventional cell. Valleys with a barrier of under 15 meV between them count as one. Where two bands cross, the interpolation can make the crossing look like a valley.", "The sums count the calculated bands' states within 1.2 eV of the band edges, with BoltzTraP2's limit on the Fermi function's argument (fd._FD_XMAX) set to 60. For the second set, our script finds the mean squared velocity at each energy in bins of 0.005 meV, on up to eight randomly shifted k-meshes.", "BoltzTraP2 interpolated the bands from 1,105 k-points that symmetry leaves distinct, and misses further points near the edges by about 1 meV. The crystal's lattice planes lie up to 10.2 Å apart, so each k-point near a band edge was put on a line of 12 across the zone, at right angles to those planes. As a check, the sums were repeated with lines of half as many, and with a Fourier series that is smoother from one line to the next, each time with other random shifts. That changes the given tables of Seebeck coefficients and conductivities by 2% or less, with a coefficient's size taken as at least 86 μV/K and at most 500.", "The undoped values hang on the gap, and the coefficient above all on the assumption that electrons and holes have the same relaxation time. At 900 K the two sets disagree even in its sign, so the bands alone don't settle it. At 900 K they hold only for a perfect crystal, since a real one's defects can outnumber so few carriers. At 300 and 600 K so few carriers cross the gap that they aren't given.", "The highest power factor is sought among the dopings of 10¹⁷ to 10²¹ per cm³ that give the coefficient the carriers' own sign, and leave the Fermi level within 0.5 eV of the gap. At 600 and 900 K it is still rising at one of those limits."]}, "run_times": {"this_property": ["r²SCAN single point, 2 runs (12 atoms): 13 s (36 k-points) and 24 s (120 k-points) on 4 vCPUs (AMD EPYC).", "r²SCAN single point with band energies, 2 runs (12 atoms, 36 k-points): 11 s (bands at 64 k-points) and 16 s (bands at 50 k-points) on 16 vCPUs.", "r²SCAN single point with band energies, 2 runs (12 atoms, 36 k-points): 14 s (bands at 11 k-points) and 22 s (bands at 25 k-points) on 4 vCPUs (AMD EPYC).", "r²SCAN+SOC single point with band energies, 5 runs (12 atoms, 36 k-points): from 15 s (bands at 5 k-points) to 1.9 min (bands at 131 k-points) on 16 vCPUs, summing to 4.3 min.", "r²SCAN+SOC single point with band energies, 3 runs (12 atoms, 36 k-points): from 2.7 min to 7.8 min (both of those: bands at 212 k-points) on 16 vCPUs (Intel Xeon), summing to 15 min.", "BoltzTraP2, band interpolation and Boltzmann transport, 3 runs (12 atoms, 12 bands): from 30 s to 66 s (both of those: 1,105 irreducible k-points) on 4 vCPUs (AMD EPYC), summing to 2.6 min.", "BoltzTraP2, band interpolation and search for valleys (12 atoms, 12 bands, 476 irreducible k-points): 20 s on 4 vCPUs (AMD EPYC).", "Together these used 5.6 vCPU-hours."]}}